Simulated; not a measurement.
{"formula": "TlMnNpS4", "space_group": "P2_1/m", "property": "electric field gradients and quadrupole couplings", "method": {"name": "r²SCAN", "program": "dft", "known_error": "In our tests on 74 crystals, none a known magnet or with a U, 83 quadrupole couplings lay typically 10% from the measured ones, but small ones can be far off, and in four salts with nearly degenerate d orbitals Fe's Mössbauer splittings were mostly 1.6 to 3 times too large."}, "notes": ["The gradients are for atoms at rest. Vzz is the tensor's principal value of largest size. A coupling is the size of eQVzz/h, for the isotope's tabulated quadrupole moment Q (Stone, IAEA, INDC(NDS)-0833, 2021). A site's number counts its element's sites in the structure's order.", "Spin–orbit coupling is left out, which can move the gradients at and beside Tl and Np. In our tests it moved some heavy elements' by next to nothing, and Bi's in Bi₂Se₃ by over half.", "We haven't compared a gradient at Tl with measurement, so the known error doesn't cover it.", "The gradients are those of the magnetic state, whose order, uneven filling of the orbitals or slight distortion can give a site a gradient or an asymmetry that the structure's symmetry forbids. Where it makes a site's atoms differ, the largest is given. An NQR line leaves out the hyperfine field of that order, which would split it.", "The remaining notes are on the crystal's structure and ground state.", "A partly filled 5f shell has several states in r²SCAN, and a calculation can end in one that is up to 0.1 eV per atom above the lowest, with another gap and another ranking of the magnetic orders.", "The ground state's moments on neptunium are the spins alone, without the orbital moments that spin–orbit coupling brings. The real moments on neptunium, and their order, may be quite different, or they may vanish.", "r²SCAN puts the filled 5f levels of neptunium too high and the empty ones too low, which can close a gap, and then makes its magnetic order unreliable.", "r²SCAN can give a metal moments that are too large, or that the real one lacks, and can choose the wrong order."], "caution": "Some of these results are doubtful; see the notes after them.", "values": {"sites": {"Tl": {"Vzz_1e21_V_per_m2": 6.49, "asymmetry": 0.2}, "Mn": {"Vzz_1e21_V_per_m2": 4.82, "asymmetry": 0.64, "Vzz_axis": "along b", "isotope": "55Mn", "quadrupole_coupling_size_MHz": 38.5, "highest_NQR_line_MHz": 10.8}, "Np": {"Vzz_1e21_V_per_m2": null}, "S1": {"Vzz_1e21_V_per_m2": 1.36, "asymmetry": 0.42, "isotope": "33S", "quadrupole_coupling_size_MHz": 2.29, "highest_NQR_line_MHz": 1.18}, "S2": {"Vzz_1e21_V_per_m2": -3.18, "asymmetry": 0.55, "isotope": "33S", "quadrupole_coupling_size_MHz": 5.34, "highest_NQR_line_MHz": 2.8}, "S3": {"Vzz_1e21_V_per_m2": 6.44, "asymmetry": 0.42, "isotope": "33S", "quadrupole_coupling_size_MHz": 10.8, "highest_NQR_line_MHz": 5.55}}}, "structure": {"cell": {"a": 6.499, "b": 6.242, "c": 8.928, "beta": 109.41}, "sites": [["Tl", "2e", 0.2153, 0.25, 0.4384], ["Mn", "2e", 0.7213, 0.25, 0.8201], ["Np", "2e", 0.2641, 0.25, 0.9486], ["S", "2e", 0.9314, 0.25, 0.6655], ["S", "2e", 0.931, 0.25, 0.0763], ["S", "4f", 0.4772, 0.5085, 0.7902]], "relaxed_in": "r²SCAN", "starting_structure": "a calculated one from the Alexandria database"}, "ground_state": {"method": "r²SCAN", "program": "dft", "energy_above_hull_meV_per_atom": 99, "magnetic_order": "ferromagnetic", "kind_of_order_is_decided_in_this_method": false}, "notes_on_the_results": {"notes": ["In 10²¹ V/m², Vzz comes out as +26.6 (asymmetry 0.69) at Np. That isn't given as a value, since the f shell may be partly filled, and this calculation can't be relied on for which of its orbitals are filled.", "By Löwdin's projections, Mn's d orbitals hold 5.46 electrons, and dxy + dx²−y² − (dxz + dyz)/2 − dz² is +0.05, with z along the axis of Vzz. These counts move charge from anions to cations, so they compare only between sites with like neighbours, and to about 0.03 electron. A positive imbalance makes Vzz more positive, but uneven p orbitals, which aren't counted, often outweigh it.", "At Tl, S1, S2 and S3, a coarser mesh of k-points may change the gradient by up to a quarter, or by 0.04 × 10²¹ V/m² where it is small.", "The remaining notes are on the crystal's structure and ground state.", "The magnetic order is undecided, since the lowest states are too close to rank with confidence.", "The ground state's bands, in r²SCAN, touch or overlap only slightly, and that functional can close a real gap."]}, "run_times": {"this_property": ["r²SCAN single point with electric field gradients, 2 runs (14 atoms, spin-polarised): 1.7 min (270 k-points) and 2.5 min (540 k-points) on 16 vCPUs (Intel Xeon).", "r²SCAN single point (14 atoms, 280 k-points, spin-polarised): 3.3 min on 16 vCPUs (Intel Xeon).", "Together these used 2.0 vCPU-hours."]}}